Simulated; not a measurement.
{"formula": "VNi4Cu3", "space_group": "I4/mmm", "property": "optical response and colour of a metal", "method": {"name": "r²SCAN", "program": "dft", "known_error": "In our tests on 21 metals, its reflectance near 633 nm missed the measured one by 4 percentage points in the median, but by 19 to 28 in copper, TiN and AuAl₂, and in an earlier test by 38 in VN."}, "notes": ["The spectrum is that of independent particles, without local fields or spin–orbit coupling. The free electrons' damping isn't calculated, but taken as 0.1 eV. The transitions between bands are smeared by 0.1 eV, and their lifetimes, which would smooth peaks and dips, are left out.", "A reflectance is a flat surface's at normal incidence, and the colour is that of its mirror reflection in daylight. They and ε are means over polarisations. The film is free-standing and has that mean ε, and the sunlight is AM1.5G. The sphere is far smaller than the wavelength, and a value for a range is a mean over photon energy.", "r²SCAN puts the filled d bands of Cu too high, so any transitions from them begin too low, in a true metal by some tenths of an eV.", "The lowest plasmon is taken as the first energy at which ε₁ rises through zero with an ε₂ under 2, or under 5 if that zero is sharp. The strongest peak of energy loss can lie far higher. Over 8 eV ε₁ often grazes zero, so the plasmon can be many eV wide, and another zero could have counted. Its energy hasn't been tested against measurement."], "values": {"unscreened_plasma_energy_of_free_electrons_eV": 3.46, "polarisation_of_plasmon_and_onset": "none, as they are those of the mean ε", "lowest_plasmon_eV": 11.39, "interband_onset_eV": null, "reflectance_percent": {"450 nm": 66, "550 nm": 69, "633 nm": 71, "650 nm": 72}, "permittivity_at_633_nm": {"ε1": -16, "ε2": 31}, "interband_ε2": {"0.5 eV": 56, "0.75 eV": 71, "1 eV": 61, "1.25 eV": 65, "1.5 eV": 61, "2 eV": 30, "3 eV": 14, "5 eV": 6.1}, "plasmonic_quality_−ε1/ε2_at_633_nm": 0.53, "colour_CIELAB": {"L*": 86, "a*": 0, "b*": 2, "C*": 2}, "sunlight_absorbed_by_an_opaque_piece_percent": 31, "daylight_through_a_10_nm_film_percent": 14, "width_of_hyperbolic_range_eV": 0.0, "absorption_of_a_small_sphere_in_water_um2_per_um3": {"400 to 700 nm": 11, "700 to 1350 nm": 2.3}, "mean_interband_ε2_from_800_to_2500_nm": 64}, "structure": {"cell": {"a": 3.601, "c": 13.634}, "sites": [["V", "2a", 0, 0, 0], ["Ni", "8g", 0, 0.5, 0.1218], ["Cu", "2b", 0, 0, 0.5], ["Cu", "4e", 0, 0, 0.2523]], "relaxed_in": "r²SCAN", "starting_structure": "a calculated one from the Alexandria database"}, "ground_state": {"method": "r²SCAN", "program": "dft", "energy_above_hull_meV_per_atom": 75, "magnetic_order": "none"}, "notes_on_the_results": {"notes": ["The free electrons' plasma energy is 3.46 eV (3.4 across c and 3.5 along c). The mean ε₁ first rises through zero at 0.36 eV, but with an ε₂ of 69 that is too damped to count as a plasmon. The lowest zero that is sharp, or has little loss, is the plasmon at 11.39 eV.", "Up to 8 eV, the mean ε₂ of the transitions between bands has local peaks of 73 at 0.8 eV and 6.3 at 6.4 eV. It is already over 1 at 0.3 eV, the lowest energy that is looked at, so no onset is given. A clear window, in which it stays under 1 just above the plasmon, is looked for only where the plasmon lies under 5 eV.", "The absorption of a small sphere of it in water has no strong, clear peak between 0.5 and 5 eV, but rises to 87 μm² per μm³ by 5 eV. The sphere's plasmon needs ε₁ near −3.5 and a small ε₂.", "From 6.09 eV to 6.20 eV, ε₁ is negative for one polarisation and positive for another, and that is the widest of several such stretches. But to count as hyperbolic it has to be larger in size than ε₂ in both, and no such range is 0.05 eV wide. Within that stretch it comes nearest at 6.16 eV, where ε is −0.37 + 5.2i across c and 0.23 + 5.3i along c."]}, "run_times": {"this_property": ["r²SCAN single point with independent-particle optics (8 atoms, 800 k-points, 400-point k-mesh for the optics, 127 bands, k·p interpolation between the k-points): 87 s on 4 vCPUs (AMD EPYC)."]}}